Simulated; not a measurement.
{"formula": "IrCu2Zn8", "space_group": "Immm", "property": "plasma frequency and Fermi velocity", "method": {"name": "r²SCAN", "program": "The DFT code and BoltzTraP2 26.3.1", "known_error": "In our tests on 28 metals, its plasma frequencies missed the measured ones by 13% in the median and were mostly too high, most of all in the magnets Fe and FeSn, at 1.7 and 2.6 times the measured."}, "notes": ["BoltzTraP2 interpolated the bands from 578 irreducible k-points. The sums over the Fermi surface are at 300 K, without spin–orbit coupling. The plasma frequency is Drude's, unscreened. All electrons are taken to have one mean free path λ, which isn't calculated. Correlations that make electrons heavier are left out."], "structure": {"cell": {"a": 4.013, "b": 6.59, "c": 11.365}, "sites": [["Ir", "2a", 0, 0, 0], ["Cu", "4i", 0, 0, 0.2995], ["Zn", "4h", 0, 0.2012, 0.5], ["Zn", "4j", 0.5, 0, 0.154], ["Zn", "8l", 0, 0.2905, 0.1502]], "relaxed_in": "r²SCAN", "starting_structure": "a calculated one from the Alexandria database"}, "values": {"plasma_frequency_eV": 5.59, "rms_fermi_velocity_1e5_m_per_s": 8.18, "resistivity_times_mean_free_path_1e-16_ohm_m2": 13.5, "lowest_plasma_frequency_eV": 4.4, "highest_plasma_frequency_eV": 6.51, "resistivity_times_mean_free_path_along_best_axis_1e-16_ohm_m2": 10.9, "resistivity_times_mean_free_path_along_worst_axis_1e-16_ohm_m2": 20.3}, "ground_state": {"method": "r²SCAN", "program": "dft", "energy_above_hull_meV_per_atom": 40, "magnetic_order": "none"}, "notes_on_the_results": {"notes": ["The plasma frequency is 6.51 eV along a, 5.67 along b and 4.40 along c, with a root mean square of 5.59. On their own k-mesh, these sums have 0.24 states per eV and atom at the Fermi level.", "The resistivity times λ is 10.9 × 10⁻¹⁶ Ω m² along a, 12.4 along b and 20.3 along c, with a harmonic mean of 13.5."]}, "run_times": {"this_property": ["r²SCAN single point with band energies, 5 runs (11 atoms, 300 k-points): from 10 s (bands at 93 k-points) to 22 s (bands at 578 k-points) on 16 vCPUs (AMD EPYC), summing to 88 s.", "BoltzTraP2, band interpolation and Boltzmann transport, 3 runs (11 atoms, 5 bands): from 12 s (93 irreducible k-points) to 16 s (578 irreducible k-points) on 4 vCPUs (AMD EPYC), summing to 41 s.", "Together these used 26 vCPU-minutes."]}}